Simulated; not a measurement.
{"formula": "Ta4Pt5Zn", "space_group": "P4/mmm", "property": "plasma frequency and Fermi velocity", "method": {"name": "r²SCAN", "program": "The DFT code and BoltzTraP2 26.3.1", "known_error": "In our tests on 28 metals, its plasma frequencies missed the measured ones by 13% in the median and were mostly too high, most of all in the magnets Fe and FeSn, at 1.7 and 2.6 times the measured."}, "notes": ["BoltzTraP2 interpolated the bands from 2200 irreducible k-points. The sums over the Fermi surface are at 300 K, without spin–orbit coupling. The plasma frequency is Drude's, unscreened. All electrons are taken to have one mean free path λ, which isn't calculated. Correlations that make electrons heavier are left out."], "values": {"plasma_frequency_eV": 5.47, "rms_fermi_velocity_1e5_m_per_s": 6.97, "resistivity_times_mean_free_path_1e-16_ohm_m2": 12.2, "lowest_plasma_frequency_eV": 4.04, "highest_plasma_frequency_eV": 6.06, "resistivity_times_mean_free_path_along_best_axis_1e-16_ohm_m2": 9.94, "resistivity_times_mean_free_path_along_worst_axis_1e-16_ohm_m2": 21.9}, "structure": {"cell": {"a": 2.816, "c": 19.848}, "sites": [["Ta", "2g", 0, 0, 0.1029], ["Ta", "2g", 0, 0, 0.3088], ["Pt", "1c", 0.5, 0.5, 0], ["Pt", "2h", 0.5, 0.5, 0.2062], ["Pt", "2h", 0.5, 0.5, 0.4083], ["Zn", "1b", 0, 0, 0.5]], "relaxed_in": "r²SCAN", "starting_structure": "a calculated one from the Alexandria database"}, "ground_state": {"method": "r²SCAN", "program": "dft", "energy_above_hull_meV_per_atom": 0, "magnetic_order": "none"}, "notes_on_the_results": {"notes": ["The plasma frequency is 6.06 eV in the ab plane and 4.04 along c, with a root mean square of 5.47. On their own k-mesh, these sums have 0.37 states per eV and atom at the Fermi level.", "The resistivity times λ is 9.94 × 10⁻¹⁶ Ω m² in the ab plane and 21.9 along c, with a harmonic mean of 12.2."]}, "run_times": {"this_property": ["r²SCAN single point with band energies (10 atoms, 288 k-points, bands at 70 k-points): 19 s on 4 vCPUs (AMD EPYC).", "r²SCAN single point with band energies, 10 runs (10 atoms, 288 k-points): from 11 s (bands at 155 k-points) to 21 s (bands at 900 k-points) on 16 vCPUs (AMD EPYC), summing to 2.8 min.", "BoltzTraP2, band interpolation and Boltzmann transport, 5 runs (10 atoms): from 16 s (15 bands, 155 irreducible k-points) to 56 s (15 bands, 2,200 irreducible k-points) on 4 vCPUs (AMD EPYC), summing to 2.2 min.", "Together these used 54 vCPU-minutes."]}}